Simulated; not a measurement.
{"formula": "V4Ru5Pd", "space_group": "P4/mmm", "property": "magnetic ground state among collinear orders", "method": {"name": "r²SCAN", "program": "dft", "known_error": "On metals of V to Ni other than oxides and halides in our tests, it told rightly whether a magnet has a net moment or is an antiferromagnet in 82 of 96, made strong magnets' net moments 14% too large on average, and gave moments to 13 of 22 that have no magnetic order. Its competing phases and elements may have used any of our builds. Put on one zero, their energies agreed within 0.13 meV per atom in nine of ten, but about one magnetic run in fifty ended in another state."}, "notes": ["The moments are spins alone, and a site's is that within a sphere whose radius is about 0.4 of its atom's shortest bond.", "A label such as V1 counts that element's sites, in the structure's order.", "The polarisation is averaged over about 0.1 eV.", "Moments that are too large can reverse the polarisation's sign, as they do in iron.", "In our tests r²SCAN made most magnetic metals' net moments too large, a few by over half. A weak moment can be several times too large, and even a large one may not be real."], "caution": "Some of these results are doubtful; see the notes after them.", "values": {"magnetic_order": "ferromagnetic", "kind_of_order_is_decided_in_this_method": false, "net_moment_μB_per_formula_unit": 0.97, "magnetisation_T": 0.083, "site_moments_μB": {"V1": 0.55, "V2": 0.12, "Ru1": -0.03, "Ru2": -0.11, "Ru3": -0.1, "Pd": -0.04}, "spin_polarisation_at_fermi_level_percent": 27, "list_of_orders": [{"order": "parallel spins", "energy_meV_per_magnetic_atom": 0}, {"order": "spins opposed in none of the V1–V1 pairs at 2.99 Å, none at 3.04 Å and all at 12.24 Å", "energy_meV_per_magnetic_atom": 0.3}, {"order": "spins opposed in none of the V1–V1 pairs at 2.99 Å, all at 3.04 Å and all at 12.24 Å", "energy_meV_per_magnetic_atom": 3.3}, {"order": "spins opposed in none of the V1–V1 pairs at 2.99 Å, all at 3.04 Å and none at 12.24 Å", "energy_meV_per_magnetic_atom": 3.3}]}, "structure": {"cell": {"a": 2.989, "c": 15.305}, "sites": [["V", "2g", 0, 0, 0.0993], ["V", "2g", 0, 0, 0.2997], ["Ru", "1c", 0.5, 0.5, 0], ["Ru", "2h", 0.5, 0.5, 0.1946], ["Ru", "2h", 0.5, 0.5, 0.3792], ["Pd", "1b", 0, 0, 0.5]], "relaxed_in": "r²SCAN", "starting_structure": "a calculated one from the Alexandria database"}, "ground_state": {"method": "r²SCAN", "program": "dft", "energy_above_hull_meV_per_atom": 67}, "notes_on_the_results": {"notes": ["By their coarse meshes of k-points, the list's energies can be several meV off.", "The magnetic order is undecided, since the lowest states are too close to rank with confidence. One of them has opposed spins and no net moment, and the values are for another. DFT often gives a metal weak moments that the real one lacks, so this one's may not be real.", "This is the lowest state found from 13 collinear starts. The list's distances and energies, per magnetic atom, are from rougher runs with fewer k-points, on the structure relaxed from parallel spins. With the two compared states relaxed and with the full k-points, the best other state lies within 0.1 meV per magnetic atom of it. The list leaves out further states, from +6.6 up. The atoms that count as magnetic here are half of the V."]}}